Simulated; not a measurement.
{"formula": "FrBCl4", "space_group": "Pmn2_1", "property": "spin–orbit splittings at the band edges", "method": {"name": "r²SCAN with spin–orbit coupling", "program": "dft", "known_error": "In our tests on 11 semiconductors with no atom heavier than tellurium, r²SCAN's split-off energies were typically 5% under the measured ones (in Carrier and Wei, arXiv:cond-mat/0403409), while its gaps are usually too narrow, and its spin splittings have had only one test against measurement (Sakano et al., arXiv:1205.3005)."}, "notes": ["The bands, and so the gap, were made self-consistent with spin–orbit coupling, with no atom moved.", "Coordinates of k are in the reciprocal axes of the conventional cell.", "The remaining notes are on the crystal's structure and ground state.", "Nearly all the compounds of Fr from which the hull is built are copies of like elements' compounds, so a missing competing phase is likelier than usual.", "The gap of a halide in r²SCAN+rVV10 is typically 25 to 35% too narrow, by our tests."], "structure": {"cell": {"a": 9.115, "b": 5.792, "c": 7.032}, "sites": [["Fr", "2a", 0, 0.1188, 0], ["B", "2a", 0, 0.7419, 0.4541], ["Cl", "2a", 0, 0.0612, 0.4871], ["Cl", "2a", 0, 0.6101, 0.6948], ["Cl", "4b", 0.1644, 0.6502, 0.3165]], "relaxed_in": "r²SCAN+rVV10", "starting_structure": "a guess, made by putting other elements into another crystal's structure, with its cell estimated from like compounds, by learned potentials and a fit to DFT's volumes"}, "values": {"r²SCAN_gap_without_the_coupling_eV": 6.12, "r²SCAN_gap_with_the_coupling_eV": 6.09, "valence_top_at": "near k = (0, 0.34, 0)", "conduction_bottom_at": "near k = (0.01, 0, 0)", "valence_spin_splitting_meV": 28, "conduction_spin_splitting_meV": 0, "conduction_spin_splitting_coefficient_α_eV_Å": "under 0.05"}, "ground_state": {"method": "r²SCAN+rVV10", "program": "dft", "energy_above_hull_meV_per_atom": 0, "magnetic_order": "none"}, "notes_on_the_results": {"notes": ["Without the coupling, neither edge is a threefold level that lies clear of the other bands, so no split-off energy is given.", "Spins at the valence edge: the band's two branches lie 28 meV apart. The edge lies 0.169 Å⁻¹ from the zone-boundary point k = (0, 0.5, 0), where time reversal makes them meet, and 19 meV higher than the band there. The mean of the two branches is higher at the edge too, and without the coupling the edge already lies 0.18 Å⁻¹ from that point. So it has been moved by something besides the splitting, and no linear coefficient describes it. Close to that point the band's branches part by 2αk, with α of 0.16 eV Å along [0 1 0], 0.12 along [1 0 0], and next to nothing at right angles to both, which doesn't count as the edge's.", "Spins at the conduction edge: the band's two branches lie within 1 meV of each other. Near Γ they have no splitting that is linear in k, or one with a coefficient under 0.05 eV Å. The fit gives about 0.035, which is too small to be resolved here."]}, "run_times": {"this_property": ["r²SCAN single point, 2 runs (12 atoms): 16 s (24 k-points) and 44 s (96 k-points) on 4 vCPUs (Intel Xeon).", "r²SCAN single point with band energies (12 atoms, 24 k-points, bands at 53 k-points): 17 s on 16 vCPUs (Intel Xeon).", "r²SCAN single point with band energies (12 atoms, 24 k-points, bands at 12 k-points): 29 s on 4 vCPUs (Intel Xeon).", "r²SCAN+SOC single point with band energies (12 atoms, 24 k-points, with a search for the band edges over many further k-points): 5.6 min on 16 vCPUs (Intel Xeon).", "Together these used 1.7 vCPU-hours."]}}